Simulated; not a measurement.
{"formula": "Sc2IBr3", "space_group": "C2/m", "property": "magnetic ground state among collinear orders", "method": {"name": "r²SCAN+rVV10", "program": "dft", "known_error": "On insulators without a U in our tests, it told rightly whether a magnet has a net moment or is an antiferromagnet in 124 of 135, missed measured ordered moments by 0.4 μB on average, and gave an order to 9 of 22 that really have none. Its competing phases and elements may have used any of our builds. Put on one zero, their energies agreed within 0.13 meV per atom in nine of ten, but about one magnetic run in fifty ended in another state."}, "notes": ["The moments are spins alone, and a site's is that within a sphere whose radius is about 0.4 of its atom's shortest bond.", "A label such as Sc1 counts that element's sites, in the structure's order.", "The values with spin–orbit coupling rest on a further run, with no atom moved and the spins started along c. All the others leave it out.", "Without a U, the gap in r²SCAN+rVV10 of a compound with moments on an open d shell can be several times too narrow."], "caution": "Some of these results are doubtful; see the notes after them.", "structure": {"cell": {"a": 15.211, "b": 3.806, "c": 13.133, "beta": 115.67}, "sites": [["Sc", "4i", 0.2455, 0, 0.1019], ["Sc", "4i", 0.2503, 0, 0.6024], ["I", "4i", 0.1201, 0, 0.2295], ["Br", "4i", 0.1473, 0, 0.741], ["Br", "4i", 0.3851, 0, 0.5168], ["Br", "4i", 0.3855, 0, 0.0276]], "relaxed_in": "r²SCAN+rVV10", "starting_structure": "a calculated one from the Alexandria database"}, "values": {"magnetic_order": "antiferromagnetic", "kind_of_order_is_decided_in_this_method": true, "net_moment_μB_per_formula_unit": 0.0, "site_moments_μB": {"Sc1": [0.58, -0.58], "Sc2": [0.58, -0.58]}, "with_spin_orbit": {"sizes_of_spin_moments_μB": {"Sc": 0.58}}, "without_it_on_the_same_k_points": {"sizes_of_spin_moments_μB": {"Sc": 0.58}}, "list_of_orders": [{"order": "the ground state's order (spins opposed in none of the Sc2–Sc2 pairs at 3.28 Å, all of the Sc1–Sc2 pairs at 4.33 Å, all of the Sc1–Sc1 pairs at 6.75 Å and all of the Sc2–Sc2 pairs at 6.88 Å)", "energy_meV_per_magnetic_atom": -3.9}, {"order": "spins opposed in none of the Sc2–Sc2 pairs at 3.28 Å, all of the Sc1–Sc2 pairs at 4.33 Å, none of the Sc1–Sc1 pairs at 6.75 Å and none of the Sc2–Sc2 pairs at 6.88 Å", "energy_meV_per_magnetic_atom": -3.6}, {"order": "spins opposed in none of the Sc2–Sc2 pairs at 3.28 Å, none of the Sc1–Sc2 pairs at 4.33 Å, all of the Sc1–Sc1 pairs at 6.75 Å and all of the Sc2–Sc2 pairs at 6.88 Å", "energy_meV_per_magnetic_atom": 0.0}, {"order": "parallel spins", "energy_meV_per_magnetic_atom": 0}]}, "ground_state": {"method": "r²SCAN+rVV10", "program": "dft", "energy_above_hull_meV_per_atom": 23}, "notes_on_the_results": {"notes": ["By their coarse meshes of k-points, the list's energies can be several meV off.", "Started from a learned potential's guess instead, DFT relaxes the crystal into another form, with space group C2/m and 28.64 Å³ per atom, which is 13 meV per atom lower, and which the energy above the hull doesn't count. That form is antiferromagnetic, with moments of up to 0.58 μB within atomic spheres.", "Spins are parallel out to 3.81 Å, and opposed in all of the Sc1–Sc2 pairs at 4.30 Å. The spins form (1 0 −1) layers 2.5 to 3.5 Å apart, two up and two down.", "This is the lowest state found from 33 collinear starts. The list's distances and energies, per Sc, are from rougher runs with fewer k-points, on the structure relaxed from parallel spins. With the two compared states relaxed and with the full k-points, this state lies 4.5 meV per Sc below parallel spins. The list leaves out further states, from +16.8 up."]}}